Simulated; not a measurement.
{"formula": "Cr3Ga", "space_group": "Pm-3n", "property": "altermagnetism and spin splitting", "method": {"name": "r²SCAN", "program": "dft", "known_error": "Its classing of a given order agreed with a second analysis for all 137 antiferromagnets in our tests, so it is as sure as the calculated order and structure."}, "notes": ["The remaining notes are on the crystal's structure and ground state.", "r²SCAN puts the magnetic metals Cr, Fe and Co too low in energy beside many of their compounds, so one that has been made can seem unstable, most of all where that element is among its competing phases.", "r²SCAN can give a metal moments that are too large, or that the real one lacks, and can choose the wrong order.", "r²SCAN's large moments on Cr made several metals' volumes over 5% too large in our tests."], "caution": "The crystal's structure or ground state is in some doubt; see the notes after the results.", "structure": {"cell": {"a": 4.859}, "sites": [["Cr", "6c", 0.25, 0, 0.5], ["Ga", "2a", 0, 0, 0]], "relaxed_in": "r²SCAN", "starting_structure": "a measured one from the Crystallography Open Database"}, "values": {"is_altermagnet": false, "largest_spin_moment_within_a_sphere_μB": 2.96}, "ground_state": {"method": "r²SCAN", "program": "dft", "energy_above_hull_meV_per_atom": 66, "magnetic_order": "antiferromagnetic"}, "notes_on_the_results": {"notes": ["In the calculated order, spins are opposed in all of the Cr–Cr pairs at 2.43 Å and in half at 2.98 Å. The real crystal's pattern can be another.", "It isn't an altermagnet, since an inversion takes one spin's atoms to the other's, which makes the two spins' bands the same at every k-point. None of the orders that were searched is one.", "The remaining notes are on the crystal's structure and ground state.", "Its volume ends 14% larger than in the measured structure from which it began, which is beyond the usual error.", "In its magnetic order, a distortion strains the crystal by up to 0.2% and shifts atoms by up to 0.09 Å, which is averaged out in the structure that is given."]}}